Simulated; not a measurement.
{"formula": "ScPd4Ga3", "space_group": "R-3m", "property": "Bader charges", "method": {"name": "r²SCAN, with Bader's analysis of the density", "program": "our DFT code", "known_error": "In our tests on over 100 crystals, our DFT code's and VASP's mean charges of an element differed by 0.01 e in the median, and by about 0.3 e at most, in perchlorates, where our DFT code's match a calculation with all the electrons."}, "notes": ["Sites are numbered by element in the order of the structure's list, and are given only where an element's atoms differ by 0.05 e or more.", "A Bader charge is not an oxidation state: in a salt it's usually smaller, and in an alloy it also counts how the atoms share the space.", "Our own script averages the atoms' charges, and gives any maximum of the density on a bond between two like atoms of a non-metal or metalloid to those atoms.", "Electrons between the atoms, as in an electride, count as an atom's unless the density has a maximum there."], "values": {"mean_charges_e": {"Sc": 1.63, "Pd": -0.72, "Ga": 0.42}, "charges_of_unlike_sites_e": {"Pd1": -0.58, "Pd2": -0.87, "Ga1": 0.61, "Ga2": 0.33}, "mean_basin_volumes_Å3": {"Sc": 10.0, "Pd": 18.2, "Ga": 13.1}}, "structure": {"cell": {"a": 4.432, "c": 21.534}, "sites": [["Sc", "3a", 0, 0, 0], ["Pd", "6c", 0, 0, 0.1298], ["Pd", "6c", 0, 0, 0.3845], ["Ga", "3b", 0, 0, 0.5], ["Ga", "6c", 0, 0, 0.2553]], "relaxed_in": "r²SCAN", "starting_structure": "a calculated one from the Alexandria database"}, "ground_state": {"method": "r²SCAN", "program": "our DFT code", "energy_above_hull_meV_per_atom": 55, "magnetic_order": "none"}, "run_times": {"this_property": ["Our DFT code, r²SCAN single point with Bader charges (8 atoms, 864 k-points): 33 s on 4 vCPUs (Intel Xeon)."]}}